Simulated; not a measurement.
{"formula": "ScGe3", "space_group": "Cmcm", "property": "surface energy and work function", "of": {"face": "(0 1 0)", "termination": "2 Ge, with Sc at 2.11 Å beneath it as cut"}, "method": {"name": "r²SCAN on a slab", "program": "dft", "known_error": "In our r²SCAN tests, work functions were 0.2 eV too low on average and up to 0.7 (37 faces of 16 crystals), and five elements' mean surface energies within 21% of measurement; compounds' are untested."}, "notes": ["The surface stress is rough: in our test on one face of a metal, it went from 0.8 to 1.9 N/m with the mesh and the thickness.", "The cut breaks 13.5 Ge–Ge (2.50 Å) bonds per nm², for the two new faces together.", "The slab is bare and stoichiometric. A learned potential (PET-OMat) chose its cut and starting positions, from which r²SCAN relaxed it. A reconstruction may have been missed, and no other thickness was tried."], "values": {"surface_energy_J_per_m2": 1.32, "work_function_eV": 5.01, "tensile_surface_stress_averaged_over_directions_N_per_m": 1.7, "outer_atoms_move_out_from_slab_middle_A": {"Ge": 0.01}}, "structure": {"cell": {"a": 3.878, "b": 19.889, "c": 3.831}, "sites": [["Sc", "4c", 0, 0.0812, 0.25], ["Ge", "4c", 0, 0.4585, 0.25], ["Ge", "4c", 0, 0.6865, 0.25], ["Ge", "4c", 0, 0.812, 0.25]], "relaxed_in": "r²SCAN", "starting_structure": "a calculated one from the Alexandria database", "slab": {"atoms": 16, "thickness_A": 19.9, "surface_cell": {"a": 3.83, "b": 3.88, "gamma": 90.0}}}, "ground_state": {"method": "r²SCAN", "program": "dft", "energy_above_hull_meV_per_atom": 63, "magnetic_order": "none"}, "run_times": {"this_property": ["The learned potential PET-OMat, first guess at the structure, which DFT may not use (8 atoms): 6 s on 4 vCPUs (AMD EPYC).", "The learned potential PET-OMat, screening and relaxations of candidate slabs, 3 runs (at most 112 atoms): from 21 s (1 face) to 2.5 min (14 faces) on 16 vCPUs, summing to 3.2 min.", "r²SCAN relaxation in a fixed cell, 3 runs (cell with vacuum): from 21 s (16 atoms, 100 k-points, 4 steps) to 85 s (40 atoms, 28 k-points, 7 steps) on 16 vCPUs (Intel Xeon), summing to 2.9 min.", "r²SCAN single point, 6 runs: from 22 s (16 atoms, 210 k-points, cell with vacuum) to 2.0 min (40 atoms, 50 k-points, cell with vacuum) on 16 vCPUs (Intel Xeon), summing to 4.6 min.", "Together these used 2.9 vCPU-hours.", "These runs were for 3 cuts of its faces together."]}}